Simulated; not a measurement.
{"reaction": "LaF3 + NH3 → LaF2(NH2) + HF", "what": "Exchange of F in lanthanum trifluoride with NH3, in the gas", "ligands": {"NH2": "amido"}, "about": "Each species is calculated as one uncharged molecule in vacuum, in its lowest form found, whatever its form in a real solid, liquid or vapour. Molecules are chosen to fill series, and some have never been made.", "series": ["Exchange of F in MF3 with NH3, in the gas", "Exchange of X in LaX3 with NH3, in the gas"], "method": {"program": "The DFT code, in Gaussian basis sets, with all electrons and scalar relativity (X2C).", "structures": "Shapes, conformers and spins were searched with the learned potential OrbMol-v2. The lowest few of each spin were then relaxed in PBE0-D3(BJ), which also gave the harmonic vibrations. That used x2c-TZVPPall on C and H, and the energies' basis on other atoms.", "energies": "Single points on those structures, each with a search for lower electronic states, in x2c-TZVPPall (quadruple zeta from K on) with added diffuse functions, and with no counterpoise correction. Open shells are unrestricted, and so is a singlet where that lowers it. Each species has the spin that is lowest in ωB97M-V, which is the main method. ωB97M(2) is a double hybrid.", "CCSD(T)": "On restricted Hartree–Fock orbitals, in x2c-TZVPPall, plus MP2's change on going to x2c-QZVPPall with added diffuse functions. Hf to Hg instead have cc-pwCVTZ-PP and cc-pwCVQZ-PP, with core potentials. The valence is correlated, with any shells just under it, and the rest is frozen. It isn't extrapolated to a complete basis.", "thermal_terms": "An ideal gas at 1 bar, of rigid rotors with PBE0-D3(BJ)'s unscaled harmonic vibrations. The entropy of modes under about 100 cm⁻¹ is damped by Grimme's formula. Only one conformer counts, so entropies and free energies of floppy molecules are rough. All the methods share these terms, and the spin–orbit shift.", "charges_and_bond_orders": "Intrinsic charges and spin populations come from the DFT code's own form of intrinsic atomic orbitals, and bond orders are Wiberg–Mayer indices in similar orbitals.", "spin_orbit_coupling": "Its shift is that of self-consistent two-component PBE0, in a triple-zeta basis with spin–orbit core potentials on heavy atoms. A light degenerate radical has its first-order lowering instead, and a free F, Cl or Br atom has its hydride's shift plus that lowering (an atom's from the DFT code's built-in PBE atom)."}, "check_against_measurements": "This reaction counts as unchecked, as the check had too few cases like it. On 30 measured exchange enthalpies (nearly all the mean, per ligand, of replacing all of a centre's halides, methyls or hydrides with HF or water), ωB97M-V is off by a mean of 5 kJ/mol (11%), and passes the marks that were set beforehand.", "check_of_the_search": "Of 139 random reactions that were searched again, with 2.5 times the effort and other random starts, 0 of 263 species and 2 of 32 saddles came out over 4 kJ/mol lower. The largest fall in a barrier was 41 kJ/mol (13%). The reaction enthalpies moved by a mean of 0.1 kJ/mol (0.04%). That leaves out 1 whose repeat hadn't ended.", "products_less_reactants": {"enthalpy_at_298_K_kJ_per_mol": {"ωB97M-V": 140.5, "PBE0-D3(BJ)": 136.7, "r²SCAN-D4": 144.9, "ωB97M(2)": 139.5, "CCSD(T)": 131.7}, "agreement": "The 5 values agree on its sign. They span 13 kJ/mol, or 9% of ωB97M-V's.", "its_parts_kJ_per_mol": {"ωB97M-V electronic energy": 146.4, "spin–orbit shift": -0.1, "PBE0-D3(BJ) zero-point energy": -7.2, "heating to 298 K": 1.4}, "PBE0-D3(BJ)_entropy_at_298_K_J_per_mol_K": 5, "ωB97M-V_Gibbs_energy_at_1_bar_kJ_per_mol": {"298 K": 139, "500 K": 137, "700 K": 135}, "D3(BJ)_dispersion's_part_of_PBE0's_value_kJ_per_mol": -2.1}, "barrier": {"path": "One step, in the reactant's spin, in which one molecule of the co-reactant binds to the centre, and passes a hydrogen to the leaving ligand's donor atom. No other mechanism was searched, and one may be faster. Any complex of the two reactants isn't calculated here. Where a Lewis acid meets a base such as NH3 or H2O, the barrier from their complex can be higher by 100 kJ/mol or more.", "no_result": "The search ended on a saddle point, at 100 kJ/mol from the separate reactants in ωB97M-V's enthalpy, but there the moving hydrogen is 4.0 Å from the N that it leaves or joins, with almost no bond to it. So that is the top of a whole molecule's turning or parting, and isn't taken as this step's barrier. The transfer itself may have no saddle, or one that was missed."}, "species": [{"species": "LaF3", "name": "lanthanum trifluoride", "formula": "F3La", "spin": "singlet", "starts_relaxed": {"by the learned potential": 16, "by DFT, until clearly higher": 3}, "in_PBE0-D3(BJ)": {"bonds_to_the_centre": [{"ligand": "F", "count": 3, "distances_Å": {"La–F": 2.101}, "bond_order": 0.87, "relaxed_force_constant_N_per_m": 248, "ligand's_intrinsic_charge_e": -0.52}], "angles_degrees": {"F–La–F": [115]}, "centre's_charge_e": {"intrinsic": 1.55, "Bader": 2.28}, "dipole_moment_D": 3.73, "highest_filled_level_eV": -9.97, "orbital_gap_eV": 8.17, "zero_point_energy_kJ_per_mol": 11.1, "entropy_at_298_K_J_per_mol_K": 324, "strongest_harmonic_infrared_bands_[cm⁻¹,km/mol]": [[122, 30], [504, 512], [538, 19]], "atoms_Å": "La 0.000 0.000 0.000; F -0.159 -0.435 -2.050; F 1.766 0.985 0.571; F -0.624 -1.537 1.290"}}, {"species": "NH3", "name": "ammonia", "formula": "H3N", "smiles": "N", "spin": "singlet"}, {"species": "LaF2(NH2)", "name": "amidodifluorolanthanum", "formula": "H2F2LaN", "spin": "singlet", "starts_relaxed": {"by the learned potential": 24, "by DFT, until clearly higher": 3}, "in_PBE0-D3(BJ)": {"bonds_to_the_centre": [{"ligand": "F", "count": 2, "distances_Å": {"La–F": 2.115}, "bond_order": 0.84, "relaxed_force_constant_N_per_m": 234, "ligand's_intrinsic_charge_e": -0.53}, {"ligand": "NH2", "count": 1, "distances_Å": {"La–N": 2.257}, "bond_order": 1.07, "relaxed_force_constant_N_per_m": 198, "ligand's_intrinsic_charge_e": -0.39}], "angles_degrees": {"F–La–F": [122], "F–La–N": [115]}, "centre's_charge_e": {"intrinsic": 1.44, "Bader": 2.21}, "dipole_moment_D": 2.68, "highest_filled_level_eV": -6.92, "orbital_gap_eV": 5.41, "zero_point_energy_kJ_per_mol": 69.7, "entropy_at_298_K_J_per_mol_K": 348, "strongest_harmonic_infrared_bands_[cm⁻¹,km/mol]": [[117, 17], [489, 252], [499, 283], [514, 195], [1542, 25]], "atoms_Å": "La 0.000 0.000 0.000; F 0.443 -2.009 -0.490; F 1.508 1.445 0.335; N -1.911 0.312 1.160; H -2.173 1.134 1.693; H -2.639 -0.373 1.333"}}, {"species": "HF", "name": "hydrogen fluoride", "formula": "HF", "smiles": "F", "spin": "singlet"}], "run_times": ["search over shapes, conformers and spins, with the learned potential OrbMol-v2, 4 runs (2 to 6 atoms): 10 to 28 s each on 4 vCPUs (AMD EPYC).", "PBE0-D3(BJ) relaxations and vibrations, in the DFT code, 4 runs (2 to 6 atoms): 4 to 335 s each on 4 vCPUs (AMD EPYC).", "single points in four functionals, with PBE0's charges and bond orders, in the DFT code, 7 runs (2 to 8 atoms): 7 to 113 s each on 4 vCPUs (AMD EPYC).", "PBE0 single points without and with spin–orbit coupling, in the DFT code, 7 runs (2 to 8 atoms): 3 to 11 s each on 4 vCPUs (AMD EPYC).", "CCSD(T) in a triple-zeta basis, and MP2 in a quadruple-zeta one, in the DFT code, 3 runs (4 to 6 atoms): 15 to 43 s each on 8 vCPUs (AMD EPYC).", "CCSD(T) in a triple-zeta basis, and MP2 in a quadruple-zeta one, in the DFT code, 3 runs (2 to 4 atoms): 3 to 4 s each on 4 vCPUs (AMD EPYC).", "search for the saddle point, with the learned potential OrbMol-v2 (8 atoms): 144 s on 4 vCPUs (AMD EPYC).", "PBE0-D3(BJ) saddle search and vibrations, in the DFT code (8 atoms): 331 s on 4 vCPUs (AMD EPYC).", "ωB97M-V saddle search, relaxations and vibrations, in the DFT code (8 atoms): 924 s on 8 vCPUs (AMD EPYC).", "CCSD(T) in a triple-zeta basis, and MP2 in a quadruple-zeta one, in the DFT code (8 atoms): 59 s on 16 vCPUs (AMD EPYC)."]}